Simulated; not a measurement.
{"formula": "MgAl2B28", "space_group": "Cm", "property": "effective masses", "method": {"name": "r²SCAN without spin–orbit coupling or phonons, as the bare bands' conductivity masses, averaged over each edge's carriers at 300 K", "program": "The DFT code and BoltzTraP2 26.3.1"}, "notes": ["A carrier's mass is the harmonic mean over directions.", "The distance to the next band is the least at one k-point, among the states within 0.1 eV of the edge.", "Coordinates of k are in the reciprocal axes of the conventional cell."], "caution": "Some of these results are doubtful; see the notes after them.", "structure": {"cell": {"a": 9.918, "b": 10.233, "c": 5.872, "beta": 125.71}, "sites": [["Mg", "2a", -0.0014, 0, -0.0022], ["Al", "2a", 0.2778, 0, 0.8629], ["Al", "2a", 0.6148, 0, 0.7989], ["B", "4b", 0.0289, 0.1848, 0.6207], ["B", "4b", 0.0305, 0.1851, 0.3125], ["B", "4b", 0.0442, 0.3356, 0.4803], ["B", "4b", 0.1902, 0.3383, 0.1341], ["B", "4b", 0.2024, 0.1873, 0.298], ["B", "4b", 0.2031, 0.1881, 0.9866], ["B", "4b", 0.2441, 0.403, 0.6787], ["B", "4b", 0.3183, 0.3324, 0.5075], ["B", "4b", 0.3201, 0.3302, 0.0101], ["B", "4b", 0.3422, 0.0852, 0.2818], ["B", "4b", 0.3903, 0.417, 0.3297], ["B", "4b", 0.4104, 0.172, 0.5983], ["B", "4b", 0.4171, 0.1737, 0.1087], ["B", "4b", 0.4847, 0.0996, 0.9223]], "relaxed_in": "r²SCAN", "starting_structure": "a calculated one from the Alexandria database"}, "values": {"electron_mass_mₑ": 0.8, "electron_masses_by_direction_mₑ": {"along b": 0.42, "at 3° from the normal to the ab plane": 0.85, "at 3° from a": 5.0}, "electron_density_of_states_mass_mₑ": 1.8, "effective_density_of_conduction_states_at_300_K_per_cm3": 5.9e+19, "conduction_bottom_at": "near k = (0.74, 0, −0.41)", "distance_to_the_next_conduction_band_eV": 1.13, "hole_mass_mₑ": 0.83, "hole_masses_by_direction_mₑ": {"along b": 0.58, "at 19° from the normal to the ab plane": 0.64, "at 19° from a": 2.9}, "hole_density_of_states_mass_mₑ": 1.5, "effective_density_of_valence_states_at_300_K_per_cm3": 4.5e+19, "valence_top_at": "near k = (0.26, 1, −0.13)", "distance_to_the_next_valence_band_eV": 0.33}, "ground_state": {"method": "r²SCAN", "program": "dft", "energy_above_hull_meV_per_atom": 22, "magnetic_order": "none"}, "notes_on_the_results": {"notes": ["HSE06 puts the conduction bottom at zone-boundary point k = (1, 0, −0.5), so the electrons' masses may differ from these.", "The gap of these bands, 0.61 eV, is well under HSE06's with spin–orbit coupling, 1.04, so their edges may be other states than the real ones, or have other shapes.", "The remaining notes are on the crystal's structure and ground state.", "The crystal lies 22 meV per atom above another structure of this formula, one from the Materials Project in space group P1.", "At its size, the gap in r²SCAN is typically 20 to 40% too narrow, by our tests, and can be under half the real one."], "on_the_method": {"known_error": "These bands' gap is far from HSE06's, which our tests don't cover, and a light band's mass can then be off by a factor of two or more."}}, "run_times": {"this_property": ["r²SCAN single point with band energies, 7 runs (31 atoms, 100 k-points): from 8 s (bands at 2 k-points) to 34 s (bands at 289 k-points) on 16 vCPUs (AMD EPYC), summing to 2.6 min.", "BoltzTraP2, band interpolation and Boltzmann transport (31 atoms, 3 bands, 613 irreducible k-points): 28 s on 4 vCPUs (AMD EPYC).", "Together these used 43 vCPU-minutes."]}}